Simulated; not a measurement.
{"formula": "Hf2ZrNiPd3As4", "space_group": "Pm", "property": "band gap", "method": {"name": "HSE06, without phonons or spin–orbit coupling, but for the values that name the coupling", "program": "dft", "known_error": "In our tests HSE06 closed several narrow gaps, of up to 0.3 eV, and an optical one of 0.75 eV. A zero can also be false where the real crystal has a lower symmetry."}, "structure": {"cell": {"a": 6.56, "b": 3.882, "c": 7.589, "beta": 90.13}, "sites": [["Hf", "1a", 0, 0, 0], ["Hf", "1a", 0.4947, 0, 0.8733], ["Zr", "1b", 0.5731, 0.5, 0.4927], ["Ni", "1b", 0.6656, 0.5, 0.1231], ["Pd", "1a", 0.4095, 0, 0.2411], ["Pd", "1a", 0.8875, 0, 0.616], ["Pd", "1b", 0.1844, 0.5, 0.7416], ["As", "1a", 0.2851, 0, 0.5537], ["As", "1a", 0.8008, 0, 0.2939], ["As", "1b", 0.2768, 0.5, 0.0674], ["As", "1b", 0.7789, 0.5, 0.8221]], "relaxed_in": "r²SCAN", "starting_structure": "a calculated one from the Open Quantum Materials Database"}, "values": {"band_gap_eV": 0.0, "band_gap_with_spin_orbit_eV": 0.0}, "ground_state": {"method": "r²SCAN", "program": "dft", "energy_above_hull_meV_per_atom": 18, "band_gap_eV": 0.0, "band_gap_with_spin_orbit_eV": 0.0, "magnetic_order": "none"}, "notes_on_the_results": {"notes": ["The valence and conduction bands overlap, by at least 0.45 eV.", "When HSE06 is made self-consistent with spin–orbit coupling, any gap is still under 0.05 eV."]}, "run_times": {"this_property": ["HSE06 single point with band energies (11 atoms, 72 k-points, bands at 12 k-points): 46 s on 16 vCPUs (Intel Xeon).", "HSE06+SOC single point with band energies (11 atoms, 72 k-points, bands at 3 k-points): 2.9 min on 32 vCPUs (AMD EPYC).", "Together these used 1.8 vCPU-hours."]}}